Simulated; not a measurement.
{"film": "amorphous In–Sn–Zn oxide (In:Sn:Zn = 4:1:1)", "defect": "a proton", "series": "Protons in whole cells of amorphous oxides, from film to film", "method": "Plane-wave PAW DFT in our DFT code, at the one k-point (¼, ¼, ¼) and at the film's own fixed lattice. r²SCAN found the structures, with the middle of a smooth cutoff at 330 eV in the searches and then at 540 eV. HSE06, DD-PBE0 and HISS are single points at those structures, at 510 eV. DD-PBE0 has 1/ε∞ = 0.248 of exact exchange, by the film's calculated ε∞, and HISS is a double range-separated hybrid. An even number of electrons was relaxed without spin, and then tested for a lower magnetic state in r²SCAN, but not in the hybrids. \"HSE06, relaxed\" has each structure converged again in HSE06. The search alone was at the k-point (½, ½, ½). A site is named by the metals about its O in the perfect film. The proton was relaxed from three starts on every O, and from more on the lower ones, with no anneal of the film. The hydride was relaxed in holes throughout the cell, and again about the lowest. A minimum or a hop wasn't kept if its atoms that move over 0.5 Å are 20 or more, and form a chain across the cell, and so join their own images. A glass can relax for good when it's disturbed. So at low or limiting minima the defect was undone and the film relaxed, and any gain of over 0.05 eV was added back there, and at each minimum that is nearer to that film than to the first. That test can miss a gain, so a low site may still owe some of its depth to one. It can also find a gain that a form hadn't taken, which puts that form too high. H⁻ was also searched at a few single sites of the same cell, at (¼, ¼, ¼) and with its hops. The lowest of those forms count too where, after tests for a chain and for a gain, they lie clearly under the others in r²SCAN or in a hybrid's single point. At −1, H was also searched throughout the cell as a hydroxyl beside two electrons that metals trap, mostly by drawing two metals together as the O between them made way, or by making room for a lone pair on any Sn, Sb or Ge. That search was at (¼, ¼, ¼), and passed over any form whose undoing left the glass itself lower. Each such form has its own correction for images. It had no hops, so how fast it arises is unknown. Hops between those minima were then tried in rounds, the likeliest to carry the flow first, by nudged elastic bands or from guessed saddles, and each saddle was converged and relaxed down both sides. It gets the lesser of their gains, and lies no lower than either. A converged elastic band also joins its own ends, at its top, and a low one that failed to was run longer, with twice the images. A band can step over a narrow saddle or a gain, or pass through a minimum or a hop that spans the cell, and so may join its ends too low. The search paired only minima whose O lie within 3.5 Å in the perfect film, and tried at most two hops between two O. But the film can shift two O together, so a last stage also allowed pairs whose O lie further apart, and any hop that was guessed to be low. It tried those that were likely to lower the way across, in up to six rounds. The long-range barrier is the top of the lowest way that was found from a site to its own periodic image, over the cell's lowest site, without the zero-point energy. The diffusivity D is that of one defect in equilibrium on the whole periodic network, as the mean of three axes. The search aims at the lowest way in any direction, so D is often that of one channel, which repeats from cell to cell. Rates are from harmonic transition-state theory with quantum modes and no thermal expansion, times Skodje and Truhlar's tunnelling factor for a parabolic barrier. A prefactor is one saddle's rate divided by exp(−barrier/kT), so it includes the zero-point energy, which the barrier leaves out. Every method's rate has r²SCAN's prefactor, in which any other mode within 15 cm⁻¹ of zero counts as 15. The modes are the whole cell's, at the search's settings. A site's share of the time includes its vibrations' free energy, and a rate from the lowest site counts only for that site's share. Only the sites and saddles that matter most were converged at 540 eV, and have their own hybrids and modes. The rest keep the search's energies, moved as those moved on average, though a hybrid can reorder them by a few tenths of an eV. A step's free energy is never taken as lower than that of either end. Where unconverged minima more than halved D in that way, the weightiest were converged too. A missed hop would make D too low, and a missed deeper site too high. A real film also has rarer and deeper sites than one cell, and other defects that trap, so fewer defects should move more slowly there. A formation energy has the Fermi level at the same method's conduction edge, with the atoms at rest, counts O from ½O₂ and H from ½H₂, and has Kumagai and Oba's correction for a charge's images, as the mean over the cell's converged structures at that charge. The level is the Fermi level at which the lowest forms that were found at the two charges tie, wherever they lie in the cell. It's counted from that edge, so one in the gap is negative. D at the edge is for the Fermi level at the conduction edge, if the proton freely becomes the cell's lowest hydride or, where that was searched, its lowest hydroxyl beside two trapped electrons, which are assumed not to move. It counts H's own three modes in each. A hydride can in fact hop, which may raise it by several decades where the (+1/−1) level is in the gap, while a lower form at −1 would lower it. A metal counts as bonded to O and to H within 2.65 and 2.45 Å for In, 2.6 and 2.35 Å for Sn and 2.5 and 2.25 Å for Zn. A bond to O is broken or made if it passes that by 0.15 Å on both sides. Each quantity is over those cells that have it.", "film's_making": "The film is modelled by 6 cubic and periodic cells of 150 atoms, with no surface and no hydrogen of their own. They're fully oxidised (In at +3, Sn at +4, Zn at +2), so no cation dopes them, and they have no carriers. A learned potential cooled each from a melt, at 30 K/ps from 1,900 to 700 K, at no pressure. Its cations began mixed at random, and cells so small can't show whether they would separate. r²SCAN relaxed the cells to zero pressure, though a cube keeps a shear stress, mostly of 1 to 2 GPa, and aged them: it put a vacancy (neutral, and +2) or a proton at each O, or a hydride beside each metal atom, relaxed, undid that and relaxed again, and kept forms that were over 0.04 eV lower with no O–O or metal–metal bond. A wider search can still find lower ones. A sputtered or ALD film isn't made so, and its structure may differ.", "known_errors": {"sites": "The following tests are of the same methods in amorphous In–Ga–Zn oxides, and not in this film. In six cells of different compositions, r²SCAN's search for the proton went on with more starts at every O and about 70% more hops, which lowered the lowest site in one, by 0.06 eV. An anneal by a learned potential, of 32 ps at up to 900 K, then led to a deeper site in two, by 0.12 and 0.18 eV (9 and 15% of the long-range barrier), or in all six, by up to 0.5, if changes that span the cell count. None of those cells was of lowered density. Some of a site's depth in a hybrid may be a gain of the film's that r²SCAN lacks. The remaining tests were of defects at single sites in such films. Forms in five compositions were relaxed again in cells eight times as large, in r²SCAN at the lower cutoff and with no new search. Some bare vacancies then gave their electrons to the band, and fell by 0.4 to 1.5 eV (30% of r²SCAN's gap or more), so the small cell can hold forms that a film wouldn't. They were all three neutral ones whose filled level lay within 0.3 eV of the conduction edge, three of 13 from there to 0.7, and seven of nine at +1 within 0.6, but none of 13 deeper forms. With electrons kept at the defect, 39 levels moved by 0.05 eV (root mean square; 4% of that gap), and 81 formation energies by 0.06, but 20 others, in which more than five atoms move over 0.5 Å, by 0.18 (15%). At the same structures, 16 r²SCAN levels differed in VASP by 0.04 eV, and 40 formation energies by 0.07 (root mean squares; 3 and 5% of the gap). From each method's conduction edge, 29 levels lay on average 0.57 eV higher in r²SCAN than in the RPA with G₀W₀'s edge, and 0.40 higher in HSE06 (19 and 14% of G₀W₀'s gap). DD-PBE0's and HISS's differed from the RPA's by 2 and 5% of it (root mean squares), though their gaps are 17% wider. Those tests were made before the hydroxyl was searched at −1. With about twice the starts its energy stayed within 0.05 eV at 17 of 24 sites, fell at six, by up to 0.3 eV (about 25% of r²SCAN's gap), and rose at one, by 0.4. A site then also starts from the whole cell's other minima, which lowered about one in eight, by a median of 0.3 eV and up to 1.2. Others may be missed by as much. In cells eight times as large, 20 forms with two electrons trapped beside one H were relaxed again too. Five of the nine whose filled level lay over r²SCAN's conduction edge or within 0.3 eV of it gave them to the band, but none of 11 deeper ones. With their electrons kept, their levels moved by 0.05 eV (root mean square; 3% of r²SCAN's gap). With the hydroxyl, 13 r²SCAN levels differed in VASP by 0.02 eV (2% of the gap), and 11 lay on average 0.57 eV over the RPA's, HSE06's 0.36 over, DD-PBE0's 0.04 under and HISS's 0.06 over (19, 12, 1 and 2% of G₀W₀'s gap). The correction for images puts its whole charge at the H, which by a model of two point charges lowers its level by about 0.02 eV.", "diffusion": "The following tests are of the same methods in amorphous In–Ga–Zn oxides, and not in this film. In six cells of different compositions, r²SCAN's search went on with more starts at every O and about 70% more hops, but within its limits on which minima it pairs. That moved the barrier by at most 0.04 eV (3%), and D at 300 °C by at most 0.4 of a decade. An anneal by a learned potential, of 32 ps at up to 900 K, then led to a deeper site in two, by 0.12 and 0.18 eV (9 and 15% of the barrier, and about a decade in D), or in all six, by up to 0.5, if changes that span the cell count. In 14 cells the lowest site and the two weightiest saddles were converged again in a cell eight times as large, in r²SCAN at the lower cutoff and with no new search. The heights of 27 saddles moved by 0.12 eV (root mean square; 9% of the mean barrier), and by up to 0.3, while 1 didn't converge. None of those cells was of lowered density. Some of a site's depth in a hybrid may be a gain of the film's that r²SCAN lacks. The remaining tests were of single hops in such films. At the full cutoff and with opposite finite differences, 12 hops' r²SCAN prefactors moved by 0.08 of a decade (root mean square; 20%), but the harmonic approximation itself wasn't tested. At the same structures, 31 r²SCAN barriers differed in VASP by 0.05 eV (root mean square; 6%). Against the RPA at the same structures, 36 barriers of defects with H were on average 12% lower in r²SCAN, and 7 to 8% in HSE06 and DD-PBE0, while HISS's scattered by 12%. For 24 of bare vacancies, the root mean square difference was 5% in HSE06 and DD-PBE0, 10% in r²SCAN and 14% in HISS."}, "lab_check": {"sites": "Nothing that this method gives for defects in this film has been checked against measurements. Against six measured amorphous oxides with Sn or Mg, HSE06's gaps were on average 31% too narrow, and HISS's and DD-PBE0's 12 and 15% off (root mean squares). What follows is of the same method in oxides of In, Ga and Zn alone. We found no measured thermodynamic level or formation energy of this defect in an amorphous film, so those and their trends with composition are unchecked. r²SCAN and HSE06 make H a shallow donor in crystalline ZnO, In₂O₃ and β-Ga₂O₃, as H or muonium is observed to be, while DD-PBE0 and HISS put its (+1/−1) level 0.3 eV under β-Ga₂O₃'s conduction edge. In dense amorphous InGaZnO₄ each method makes the lowest H⁺ stabler than the lowest H⁻ up to the conduction edge, in all eight cells, and in HSE06 no neutral atom was stable at any of 58 sites, as measured carriers and muons imply. A hydroxyl beside two trapped electrons, which was searched after that check, is stabler than the cell's lowest H⁺ at the edge in one of them in DD-PBE0 and HISS, and in none in r²SCAN or HSE06. With no bar set, H⁻'s filled level there (at the 50 or so sites where it stood out from the valence band) was on average 27% shallower in HSE06 than a measured state that grows with H but may be OH's, and 3 to 6% deeper in HISS and DD-PBE0. Five of hydrogen's harmonic wavenumbers in crystalline ZnO and In₂O₃ were 5.3% from measured ones in r²SCAN (root mean square, with the stretches' anharmonicity taken out), which just misses our bar of 5%. HSE06's gap of amorphous InGaZnO₄ is 21% under measured ones, and DD-PBE0's and HISS's are 8 to 9% over.", "diffusion": "Nothing that this method gives for defects in this film has been checked against measurements. Against six measured amorphous oxides with Sn or Mg, HSE06's gaps were on average 31% too narrow, and HISS's and DD-PBE0's 12 and 15% off (root mean squares). What follows is of the same method in oxides of In, Ga and Zn alone. For H⁺ in crystalline In₂O₃, HSE06's diffusivity at 450 °C was 6 times the measured one, within our bar of 30 times, but its activation energy was 44% (0.21 eV) too high, which misses our bar of 25%. In amorphous InGaZnO₄, HSE06's diffusivity (a geometric mean of eight cells) was off from four measured ones by a factor of 12 (from the logarithms' root mean square), within the bar of 30, being about 12 times too low at 100 °C and 19 times too high at 400. Its activation energy was 54% (0.44 eV) over the slope through those four, which misses the bar of 25%, and the other methods' were 46 to 68% over. The search was widened after the first comparison, in which HSE06 had a factor of 14 and 61%. The four are from one study, by way of a later paper's figure, of films rich in H whose ratio we took to be 1:1:1, and don't lie on one line: deuterium's slope up to 200 °C is 0.89 eV, and H's from 300 °C is 1.29. In crystalline ZnO, where we set no bar as measured slopes disagree, HSE06's diffusivity at 300 °C was about 85 times two measured ones, which traps may lower. Models of films' anneals and transistors' drift that were built on like calculations have missed their tests against measurements."}, "density_g/cm³": 6.72, "cells": 6, "the level (+1/−1) between a cell's lowest forms, with H⁻ alone at −1, from the conduction edge, in eV": {"cells": 6, "mean": {"r²SCAN": 1.47, "HSE06": 1.36, "DD-PBE0": 1.06, "HSE06, relaxed": 1.32}, "standard_deviation": {"r²SCAN": 0.1, "HSE06": 0.11, "DD-PBE0": 0.11, "HSE06, relaxed": 0.11}, "least": {"r²SCAN": 1.33, "HSE06": 1.2, "DD-PBE0": 0.9, "HSE06, relaxed": 1.17}, "most": {"r²SCAN": 1.61, "HSE06": 1.52, "DD-PBE0": 1.22, "HSE06, relaxed": 1.48}}, "the level (+1/−1) between a cell's lowest forms, with the lower of H⁻ and a hydroxyl beside two trapped electrons, from the conduction edge, in eV": {"cells": 6, "mean": {"r²SCAN": 1.11, "HSE06": 0.99, "DD-PBE0": 0.7, "HSE06, relaxed": 0.95}, "standard_deviation": {"r²SCAN": 0.08, "HSE06": 0.1, "DD-PBE0": 0.1, "HSE06, relaxed": 0.09}, "least": {"r²SCAN": 0.99, "HSE06": 0.84, "DD-PBE0": 0.55, "HSE06, relaxed": 0.8}, "most": {"r²SCAN": 1.2, "HSE06": 1.11, "DD-PBE0": 0.82, "HSE06, relaxed": 1.05}, "note": "In 6 of those cells it rests on a trap that is shallow in r²SCAN, and half or more of such forms ionised in a larger cell of an In–Ga–Zn oxide."}, "a cell's lowest formation energy at charge +1, with the Fermi level at the conduction edge, in eV": {"cells": 6, "mean": {"r²SCAN": -1.67, "HSE06": -1.59, "DD-PBE0": -1.3, "HSE06, relaxed": -1.55}, "standard_deviation": {"r²SCAN": 0.1, "HSE06": 0.13, "DD-PBE0": 0.13, "HSE06, relaxed": 0.13}, "least": {"r²SCAN": -1.81, "HSE06": -1.77, "DD-PBE0": -1.47, "HSE06, relaxed": -1.68}, "most": {"r²SCAN": -1.54, "HSE06": -1.43, "DD-PBE0": -1.14, "HSE06, relaxed": -1.39}}, "a cell's lowest formation energy at charge −1 as H⁻, with the Fermi level at the conduction edge, in eV": {"cells": 6, "mean": {"r²SCAN": 1.27, "HSE06": 1.13, "DD-PBE0": 0.82, "HSE06, relaxed": 1.09}, "standard_deviation": {"r²SCAN": 0.19, "HSE06": 0.19, "DD-PBE0": 0.19, "HSE06, relaxed": 0.19}, "least": {"r²SCAN": 1.1, "HSE06": 0.97, "DD-PBE0": 0.66, "HSE06, relaxed": 0.93}, "most": {"r²SCAN": 1.53, "HSE06": 1.41, "DD-PBE0": 1.11, "HSE06, relaxed": 1.38}}, "the long-range barrier at charge +1, in eV": {"cells": 6, "mean": {"r²SCAN": 1.25, "HSE06": 1.35, "DD-PBE0": 1.35, "HSE06, relaxed": 1.35}, "standard_deviation": {"r²SCAN": 0.11, "HSE06": 0.15, "DD-PBE0": 0.15, "HSE06, relaxed": 0.14}, "least": {"r²SCAN": 1.14, "HSE06": 1.18, "DD-PBE0": 1.18, "HSE06, relaxed": 1.19}, "most": {"r²SCAN": 1.43, "HSE06": 1.58, "DD-PBE0": 1.59, "HSE06, relaxed": 1.57}}, "D's activation energy from 100 to 400 °C, in eV": {"cells": 6, "mean": {"r²SCAN": 1.14, "HSE06": 1.21, "DD-PBE0": 1.21, "HSE06, relaxed": 1.22}, "standard_deviation": {"r²SCAN": 0.15, "HSE06": 0.1, "DD-PBE0": 0.1, "HSE06, relaxed": 0.1}, "least": {"r²SCAN": 0.98, "HSE06": 1.1, "DD-PBE0": 1.11, "HSE06, relaxed": 1.1}, "most": {"r²SCAN": 1.39, "HSE06": 1.4, "DD-PBE0": 1.4, "HSE06, relaxed": 1.38}}, "the formation energy at charge +1 at the top of the lowest way of hops across a cell, with the Fermi level at the conduction edge, in eV": {"cells": 6, "mean": {"r²SCAN": -0.41, "HSE06": -0.24, "DD-PBE0": 0.06, "HSE06, relaxed": -0.2}, "standard_deviation": {"r²SCAN": 0.11, "HSE06": 0.13, "DD-PBE0": 0.14, "HSE06, relaxed": 0.13}, "least": {"r²SCAN": -0.53, "HSE06": -0.41, "DD-PBE0": -0.12, "HSE06, relaxed": -0.37}, "most": {"r²SCAN": -0.27, "HSE06": -0.05, "DD-PBE0": 0.26, "HSE06, relaxed": -0.02}}, "log10 of D, in cm²/s, at 100 °C": {"cells": 6, "mean": {"r²SCAN": -16.9, "HSE06": -17.6, "DD-PBE0": -17.6, "HSE06, relaxed": -17.5}, "standard_deviation": {"r²SCAN": 1.8, "HSE06": 1.4, "DD-PBE0": 1.4, "HSE06, relaxed": 1.3}}, "log10 of D, in cm²/s, at 200 °C": {"cells": 6, "mean": {"r²SCAN": -13.6, "HSE06": -14.1, "DD-PBE0": -14.1, "HSE06, relaxed": -14.0}, "standard_deviation": {"r²SCAN": 1.4, "HSE06": 1.1, "DD-PBE0": 1.1, "HSE06, relaxed": 1.0}}, "log10 of D, in cm²/s, at 300 °C": {"cells": 6, "mean": {"r²SCAN": -11.5, "HSE06": -11.8, "DD-PBE0": -11.8, "HSE06, relaxed": -11.8}, "standard_deviation": {"r²SCAN": 1.1, "HSE06": 0.9, "DD-PBE0": 0.9, "HSE06, relaxed": 0.9}}, "log10 of D, in cm²/s, at 400 °C": {"cells": 6, "mean": {"r²SCAN": -10.0, "HSE06": -10.3, "DD-PBE0": -10.3, "HSE06, relaxed": -10.2}, "standard_deviation": {"r²SCAN": 0.9, "HSE06": 0.7, "DD-PBE0": 0.7, "HSE06, relaxed": 0.7}}, "log10 of D at the edge, in cm²/s, at 100 °C": {"cells": 6, "mean": {"r²SCAN": -16.9, "HSE06": -17.6, "DD-PBE0": -17.6, "HSE06, relaxed": -17.5}, "standard_deviation": {"r²SCAN": 1.8, "HSE06": 1.4, "DD-PBE0": 1.4, "HSE06, relaxed": 1.3}}, "log10 of D at the edge, in cm²/s, at 200 °C": {"cells": 6, "mean": {"r²SCAN": -13.6, "HSE06": -14.1, "DD-PBE0": -14.1, "HSE06, relaxed": -14.0}, "standard_deviation": {"r²SCAN": 1.4, "HSE06": 1.1, "DD-PBE0": 1.1, "HSE06, relaxed": 1.0}}, "log10 of D at the edge, in cm²/s, at 300 °C": {"cells": 6, "mean": {"r²SCAN": -11.5, "HSE06": -11.8, "DD-PBE0": -11.8, "HSE06, relaxed": -11.8}, "standard_deviation": {"r²SCAN": 1.1, "HSE06": 0.9, "DD-PBE0": 0.9, "HSE06, relaxed": 0.9}}, "log10 of D at the edge, in cm²/s, at 400 °C": {"cells": 6, "mean": {"r²SCAN": -10.0, "HSE06": -10.3, "DD-PBE0": -10.3, "HSE06, relaxed": -10.2}, "standard_deviation": {"r²SCAN": 0.9, "HSE06": 0.7, "DD-PBE0": 0.7, "HSE06, relaxed": 0.7}}, "r²SCAN's_energy_at_charge_+1,_over_its_cell's_mean,_by_the_metals_about_the_O_eV": {"In2Zn": "-0.50, with a standard deviation of 0.29 over the 17 of 18 such O that have a value", "In3": "-0.35, with a standard deviation of 0.26 over the 49 of 49 such O that have a value", "In2Zn2": "-0.25, with a standard deviation of 0.34 over the 22 of 22 such O that have a value", "In2Sn": "-0.19, with a standard deviation of 0.30 over the 71 of 72 such O that have a value", "InSnZn": "-0.11, with a standard deviation of 0.31 over the 20 of 23 such O that have a value", "In3Zn": "-0.04, with a standard deviation of 0.34 over the 83 of 83 such O that have a value", "In4": "0.10, with a standard deviation of 0.41 over the 82 of 82 such O that have a value", "InSn2": "0.11, with a standard deviation of 0.26 over the 24 of 25 such O that have a value", "In2SnZn": "0.17, with a standard deviation of 0.33 over the 48 of 49 such O that have a value", "In3Sn": "0.24, with a standard deviation of 0.37 over the 57 of 60 such O that have a value", "InSn2Zn": "0.44, with a standard deviation of 0.34 over the 11 of 11 such O that have a value", "In2Sn2": "0.58, with a standard deviation of 0.41 over the 18 of 18 such O that have a value"}}